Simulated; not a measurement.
{"formula": "SrCa2Mg3", "space_group": "P4/mmm", "property": "plasma frequency and Fermi velocity", "method": {"name": "r²SCAN", "program": "The DFT code and BoltzTraP2 26.3.1", "known_error": "In our tests on 28 metals, its plasma frequencies missed the measured ones by 13% in the median and were mostly too high, most of all in the magnets Fe and FeSn, at 1.7 and 2.6 times the measured."}, "notes": ["BoltzTraP2 interpolated the bands from 4416 irreducible k-points. The sums over the Fermi surface are at 300 K, without spin–orbit coupling. The plasma frequency is Drude's, unscreened. All electrons are taken to have one mean free path λ, which isn't calculated. Correlations that make electrons heavier are left out."], "values": {"plasma_frequency_eV": 5.13, "rms_fermi_velocity_1e5_m_per_s": 6.41, "resistivity_times_mean_free_path_1e-16_ohm_m2": 12.9, "lowest_plasma_frequency_eV": 4.98, "highest_plasma_frequency_eV": 5.21, "resistivity_times_mean_free_path_along_best_axis_1e-16_ohm_m2": 12.5, "resistivity_times_mean_free_path_along_worst_axis_1e-16_ohm_m2": 13.7}, "structure": {"cell": {"a": 4.044, "c": 12.182}, "sites": [["Sr", "1a", 0, 0, 0], ["Ca", "2g", 0, 0, 0.3389], ["Mg", "1d", 0.5, 0.5, 0.5], ["Mg", "2h", 0.5, 0.5, 0.1841]], "relaxed_in": "r²SCAN", "starting_structure": "a calculated one from the Alexandria database"}, "ground_state": {"method": "r²SCAN", "program": "dft", "energy_above_hull_meV_per_atom": 34, "magnetic_order": "none"}, "notes_on_the_results": {"notes": ["The plasma frequency is 5.21 eV in the ab plane and 4.98 along c, with a root mean square of 5.13. On their own k-mesh, these sums have 0.81 states per eV and atom at the Fermi level.", "The resistivity times λ is 12.5 × 10⁻¹⁶ Ω m² in the ab plane and 13.7 along c, with a harmonic mean of 12.9."]}, "run_times": {"this_property": ["r²SCAN single point with band energies, 2 runs (6 atoms, 256 k-points): 14 s (bands at 50 k-points) and 14 s (bands at 112 k-points) on 4 vCPUs (AMD EPYC).", "r²SCAN single point with band energies, 10 runs (6 atoms, 256 k-points): from 7 s (bands at 320 k-points) to 25 s (bands at 2,208 k-points) on 16 vCPUs (AMD EPYC), summing to 2.3 min.", "BoltzTraP2, band interpolation and Boltzmann transport, 5 runs (6 atoms, 6 bands): from 8 s (50 irreducible k-points) to 25 s (1,683 irreducible k-points) on 4 vCPUs (Intel Xeon), summing to 64 s.", "BoltzTraP2, band interpolation and Boltzmann transport (6 atoms, 6 bands, 4,416 irreducible k-points): 91 s on 32 vCPUs (Intel Xeon).", "Together these used 91 vCPU-minutes."]}}